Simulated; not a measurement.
{"formula": "AlSiP", "space_group": "P3m1", "property": "band gap under pressure", "method": {"name": "r²SCAN, from cells of slightly less and more volume with the shape and atoms relaxed, at 0 K", "program": "dft", "known_error": "In our tests of r²SCAN on nine mostly stiff crystals without moments, the gap's dE/d ln V was on average 1.0 eV from the measured one and its dE/dP 7 meV per GPa, though a soft crystal's error per GPa can be many times that."}, "notes": ["The remaining notes are on the crystal's structure and ground state.", "The gap in r²SCAN is typically 20 to 30% too narrow, by our tests."], "caution": "Some of these results are doubtful; see the notes after them.", "values": {"gap_slope_with_pressure_meV_per_GPa": -22.9, "gap_slope_with_log_volume_eV": 2.08, "least_direct_gap_slope_with_log_volume_eV": null, "hydrostatic_bulk_modulus_GPa": 90.7}, "structure": {"cell": {"a": 3.865, "c": 9.527}, "sites": [["Al", "1a", 0, 0, 0], ["Al", "1b", "1/3", "2/3", 0.3331], ["Si", "1a", 0, 0, 0.7401], ["Si", "1c", "2/3", "1/3", 0.6586], ["P", "1b", "1/3", "2/3", 0.0863], ["P", "1c", "2/3", "1/3", 0.4181]], "relaxed_in": "r²SCAN", "starting_structure": "a calculated one from the Alexandria database"}, "ground_state": {"method": "r²SCAN", "program": "dft", "energy_above_hull_meV_per_atom": 58, "band_gap_eV": 1.29, "magnetic_order": "none"}, "notes_on_the_results": {"notes": ["With 2% less and more volume (steps of 0.02 in ln V), and the shape and atoms relaxed, the pressure changes by +1.89 and −1.74 GPa, which is a bulk modulus of 90.7 GPa. Each 1% of volume changes a by 0.34% and c by 0.32%.", "The r²SCAN gap changes by −42 meV when squeezed and by +41 meV when stretched, so dE/d ln V is 2.08 eV and dE/dP is −22.9 meV per GPa.", "The least direct gap changes by −8 meV when squeezed and by −48 meV when stretched. Those make no single slope. The squeezed side alone gives a dE/d ln V of 0.40 eV and the stretched side −2.41, and neither counts as a result."]}, "run_times": {"this_property": ["r²SCAN relaxation in a fixed cell, 5 runs (6 atoms, 400 k-points): from 11 s (2 steps) to 21 s (5 steps) on 4 vCPUs (AMD EPYC), summing to 75 s.", "r²SCAN single point with band energies, 3 runs (6 atoms, 72 k-points, bands at 34 k-points): 7 s each on 4 vCPUs (AMD EPYC), summing to 21 s.", "Together these used 6.4 vCPU-minutes."]}}